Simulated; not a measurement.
{"formula": "EuGdCuS3", "space_group": "Cmcm", "property": "magnetic ground state among collinear orders", "method": {"name": "r²SCAN", "program": "dft", "known_error": "On compounds whose moments are Eu's in our tests, it told rightly whether a magnet has a net moment or is an antiferromagnet in 40 of 65, gave a net moment to 25 of the 51 antiferromagnets, and gave moments to all 6 that have no magnetic order. Its competing phases and elements may have used any of our builds. Put on one zero, their energies agreed within 0.13 meV per atom in nine of ten, but about one magnetic run in fifty ended in another state."}, "notes": ["The moments are spins alone, and a site's is that within a sphere whose radius is about 0.4 of its atom's shortest bond.", "A label such as S2 counts that element's sites, in the structure's order.", "r²SCAN can make the volume of a compound of divalent Eu 5% too small.", "r²SCAN puts europium's filled 4f states too high, so the real gap may be much wider than r²SCAN's."], "caution": "Some of these results are doubtful; see the notes after them.", "values": {"magnetic_order": "antiferromagnetic", "kind_of_order_is_decided_in_this_method": true, "net_moment_μB_per_formula_unit": 0.0, "site_moments_μB": {"Eu": [6.82, -6.82], "Gd": [6.97, -6.97], "S2": [0.03, -0.03]}, "list_of_orders": [{"order": "the ground state's order (spins opposed in none of the Eu–Eu pairs at 3.92 Å, none of the Eu–Gd pairs at 4.10 Å, all at 4.56 Å, none of the Gd–Gd pairs at 5.16 Å, all of the Eu–Eu pairs at 5.52 Å and none of the Eu–Gd pairs at 5.68 Å)", "energy_meV_per_magnetic_atom": -1.1}, {"order": "parallel spins", "energy_meV_per_magnetic_atom": 0}, {"order": "spins opposed in none of the Eu–Eu pairs at 3.92 Å, half of the Eu–Gd pairs at 4.10 Å, half at 4.56 Å, all of the Gd–Gd pairs at 5.16 Å, all of the Eu–Eu pairs at 5.52 Å and half of the Eu–Gd pairs at 5.68 Å", "energy_meV_per_magnetic_atom": 0.4}, {"order": "spins opposed in all of the Eu–Eu pairs at 3.92 Å, none of the Eu–Gd pairs at 4.10 Å, half at 4.56 Å, none of the Gd–Gd pairs at 5.16 Å, half of the Eu–Eu pairs at 5.52 Å and all of the Eu–Gd pairs at 5.68 Å", "energy_meV_per_magnetic_atom": 2.0}, {"order": "Eu opposed to Gd (spins opposed in none of the Eu–Eu pairs at 3.92 Å, all of the Eu–Gd pairs at 4.10 Å, all at 4.56 Å, none of the Gd–Gd pairs at 5.16 Å, none of the Eu–Eu pairs at 5.52 Å and all of the Eu–Gd pairs at 5.68 Å)", "energy_meV_per_magnetic_atom": 2.2}]}, "structure": {"cell": {"a": 3.924, "b": 12.786, "c": 10.319}, "sites": [["Eu", "4c", 0, 0.2494, 0.25], ["Gd", "4a", 0, 0, 0], ["Cu", "4c", 0, 0.5257, 0.25], ["S", "4c", 0, 0.9209, 0.25], ["S", "8f", 0, 0.3605, 0.575]], "relaxed_in": "r²SCAN", "starting_structure": "a calculated one from the Open Quantum Materials Database"}, "ground_state": {"method": "r²SCAN", "program": "dft", "energy_above_hull_meV_per_atom": 0}, "notes_on_the_results": {"notes": ["By their coarse meshes of k-points, the list's energies can be several meV off.", "Spins are parallel out to 4.10 Å, and opposed in all of the Eu–Gd pairs at 4.56 Å and in none of the Gd–Gd pairs at 5.16 Å. The spins form alternating (100) layers, 2.0 Å apart. The pairs that S bridges at over 140° are Eu–S–Gd at 5.68 Å (159°), all parallel.", "This is the lowest state found from 13 collinear starts. The list's distances and energies, per Eu or Gd atom, are from rougher runs with fewer k-points, on the structure relaxed from parallel spins. With the full k-points, and relaxed only where that promised a gain, this state lies 1.1 meV per Eu or Gd atom below parallel spins. Relaxing this order promised next to no gain, so its structure is the one to which the parallel start relaxed. The list leaves out further states, from +0.7 up."]}}